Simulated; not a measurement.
{"formula": "Sr2IO5", "space_group": "C2", "property": "a calculation that gave no result", "of": {"calculation": "a fit to the energies of spin orders", "settings": {"transition": "Néel"}}, "method": {"name": "a fit to the energies of spin orders, for the crystal as relaxed in r²SCAN", "program": "The DFT code for the ground state"}, "notes": ["The remaining notes are on the crystal's structure and ground state.", "r²SCAN can choose the wrong magnetic order, or give one to a crystal that really has none."], "caution": "The crystal's structure or ground state is in some doubt; see the notes after the results.", "structure": {"cell": {"a": 10.75, "b": 4.836, "c": 6.8, "beta": 123.85}, "sites": [["Sr", "4c", 0.2111, 0, 0.7444], ["I", "2a", 0, 0.0169, 0], ["O", "2a", 0, 0.3963, 0], ["O", "4c", 0.0435, 0.9923, 0.3158], ["O", "4c", 0.2138, 0.0004, 0.1258]], "relaxed_in": "r²SCAN", "starting_structure": "a calculated one from the Alexandria database"}, "ground_state": {"method": "r²SCAN", "program": "dft", "energy_above_hull_meV_per_atom": 183, "magnetic_order": "antiferromagnetic"}, "notes_on_the_results": {"notes": ["The calculation in r²SCAN gave no ordering temperature. The couplings were to be fitted to the energies of collinear orders. 15 runs were made, in cells of up to 16 atoms, of which 8 are left out, for moments that changed their sizes or directions. The k-meshes have 72 to 144 points. That leaves too few to fix the couplings, so there are no values. Spins that turn over or change size with their order don't follow a Heisenberg model.", "The remaining notes are on the crystal's structure and ground state.", "Where a spin is spread over several atoms, as here, the gap in r²SCAN was typically about half of HSE06's in our tests."]}, "run_times": {"this_calculation": ["r²SCAN single point, 16 runs (spin-polarised): from 11 s (16 atoms, 75 k-points) to 30 s (8 atoms, 144 k-points) on 16 vCPUs, summing to 5.1 min.", "r²SCAN single point, 2 runs (8 atoms, 144 k-points, spin-polarised): 30 to 35 s each on 4 vCPUs (Intel Xeon).", "Together these used 86 vCPU-minutes."]}}